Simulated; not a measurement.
{"formula": "Y2CoAu", "space_group": "Amm2", "property": "relaxed structure and formation energy", "method": {"name": "r²SCAN", "program": "our DFT code", "known_error": "On magnetic metals in our tests, it missed measured formation enthalpies by 0.08 eV per atom and volumes by 2% on average. Its competing phases and elements may have used any of our builds. Put on one zero, their energies agreed within 0.13 meV per atom in nine of ten, but about one magnetic run in fifty ended in another state."}, "notes": ["A learned potential took the relaxation's first steps, and DFT finished it. No distortion of lower symmetry was looked for, except any that an order of spins or orbitals brings, so the crystal may be unstable against one.", "The values with spin–orbit coupling rest on a further run, with no atom moved and the spins started along c. All the others leave it out. In our tests on six compounds, our DFT code and VASP differed by 0.01 eV per atom on average in the coupling's effect on the formation energy.", "The hull is built from a list of measured and predicted phases of these elements, in the same method. Most of those were relaxed by a learned potential and then loosely by DFT, which in a few left the potential's cell as it was.", "In our tests the cohesive energies of 22 transition metals missed by 0.4 eV per atom on average, and a compound carries its elements' errors in proportion.", "The states at the Fermi level are averaged over about 0.1 eV.", "A label such as Y1 counts that element's sites, in the structure's order.", "The formation energy is relative to hcp Y (ferromagnetic in r²SCAN, unlike the real metal; the moments lower that metal by about 40 meV per Y atom), ferromagnetic fcc Co (lower in r²SCAN than its usual form) and fcc Au.", "Our list of phases has no other structure of this formula, so none was compared.", "r²SCAN puts the magnetic metals Cr, Fe and Co too low in energy beside many of their compounds, so one that has been made can seem unstable, most of all where that element is among its competing phases. In our tests, the formation energies of CoSb, Co₂P, Zr₂Co, HfCo₂, FeGe, FeSi and Cr₃Si lay about 0.1 to 0.2 eV per atom above measured ones, but those of Pt's alloys with Cr or Fe (CrPt₃, FePt, FePt₃ and Fe₃Pt) lay about as far below.", "r²SCAN can give a metal moments that are too large, or that the real one lacks, and can choose the wrong order."], "structure": {"cell": {"a": 4.512, "b": 3.792, "c": 10.465}, "sites": [["Y", "2a", 0, 0, 0], ["Y", "2b", 0.5, 0, 0.2829], ["Co", "2a", 0, 0, 0.7189], ["Au", "2b", 0.5, 0, 0.5667]], "relaxed_in": "r²SCAN", "before_relaxation": {"source": "a calculated one from the Open Quantum Materials Database", "space_group": "Amm2", "cell": {"a": 4.151, "b": 4.005, "c": 10.654}, "sites": [["Y", "2a", 0, 0, 0], ["Y", "2b", 0.5, 0, 0.2922], ["Co", "2a", 0, 0, 0.7356], ["Au", "2b", 0.5, 0, 0.5793]]}}, "values": {"formation_energy_eV_per_atom": -0.454, "energy_above_hull_meV_per_atom": 106, "cohesive_energy_eV_per_atom": 4.55, "band_gap_eV": 0.0, "states_at_fermi_level_per_eV_per_atom": 0.61, "unenhanced_sommerfeld_coefficient_mJ_per_K2_per_mol_of_atoms": 1.45, "density_g_per_cm3": 8.04, "volume_Å3_per_atom": 22.38, "magnetic_order": "antiferromagnetic", "kind_of_order_is_decided_in_this_method": true, "net_moment_μB_per_formula_unit": 0.0, "formation_energy_with_spin_orbit_eV_per_atom": -0.477, "band_gap_with_spin_orbit_eV": 0.0, "states_at_fermi_level_with_spin_orbit_per_eV_per_atom": 0.67, "dimensions_of_bonding": 3, "is_polar": true, "nearest_neighbours_Å": {"Co–Au": 2.76, "Y–Co": 2.94, "Y–Au": 2.95}, "neighbours": {"Y1": "3 Co (1 at 2.94 and 2 at 2.97 Å), 4 Au at 3.03 Å and 8 Y (6 at 3.72 and 2 at 3.79 Å)", "Y2": "3 Au (2 at 2.95 and 1 at 2.97 Å), 4 Co at 3.02 Å and 8 Y (6 at 3.72 and 2 at 3.79 Å)", "Co": "2 Au at 2.76 Å and 7 Y (1 at 2.94, 2 at 2.97 and 4 at 3.02 Å)", "Au": "2 Co at 2.76 Å and 7 Y (2 at 2.95, 1 at 2.97 and 4 at 3.03 Å)"}, "shortest_distances_of_other_pairs_Å": {"Co–Co": 3.79, "Au–Au": 3.79}, "lowest_mixture_of_other_formulas": [{"formula": "Y2Au", "space_group": "Pnma", "share_of_atoms": 0.469, "formation_energy_eV_per_atom": -0.709, "structure_is_from": "the Materials Project"}, {"formula": "Y3Co8", "space_group": "Im-3m", "share_of_atoms": 0.344, "formation_energy_eV_per_atom": -0.14, "structure_is_by_analogy": true}, {"formula": "YAu", "space_group": "Cmcm", "share_of_atoms": 0.188, "formation_energy_eV_per_atom": -0.957, "structure_is_from": "the Materials Project"}], "energy_above_that_mixture_meV_per_atom": 106}, "run_times": {"relaxation_and_ground_state": ["The learned potential PET-OMat, first guess at the structure, which DFT may not use (4 atoms): 9 s on 4 vCPUs (AMD EPYC).", "Our DFT code, r²SCAN single point, 12 runs: from 11 s (4 atoms, 120 k-points, spin-polarised) to 51 s (8 atoms, 240 k-points, spin-polarised, light settings) on 4 vCPUs (Intel Xeon), summing to 6.4 min.", "Our DFT code, r²SCAN single point, 5 runs (8 atoms, spin-polarised): from 17 s to 82 s (both of those: 270 k-points, light settings) on 16 vCPUs, summing to 2.6 min.", "Our DFT code, r²SCAN relaxation, 5 runs (spin-polarised): from 10 s (4 atoms, 480 k-points, 7 steps) to 91 s (4 atoms, 2,700 k-points, 5 steps) on 16 vCPUs, summing to 3.0 min.", "Our DFT code, r²SCAN single point with band energies (8 atoms, 1,350 k-points, bands at 237 k-points, spin-polarised): 61 s on 16 vCPUs (Intel Xeon).", "Our DFT code, r²SCAN single point with density of states (8 atoms, 120 k-points, 960-point k-mesh for the density of states, spin-polarised): 43 s on 16 vCPUs (Intel Xeon).", "Our DFT code, r²SCAN+SOC single point with density of states (8 atoms, 120 k-points, 960-point k-mesh for the density of states): 23 s on 16 vCPUs (AMD EPYC).", "Together these used 2.5 vCPU-hours."]}}